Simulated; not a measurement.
{"formula": "TlRhF4", "space_group": "C2/c", "property": "effective masses", "method": {"name": "r²SCAN without spin–orbit coupling or phonons, as the bare bands' conductivity masses, averaged over each edge's carriers at 300 K", "program": "The DFT code and BoltzTraP2 26.3.1"}, "notes": ["A carrier's mass is the harmonic mean over directions.", "The distance to the next band is the least at one k-point, among the states within 0.1 eV of the edge.", "Coordinates of k are in the reciprocal axes of the conventional cell.", "The remaining notes are on the crystal's structure and ground state.", "In our tests on compounds of Rh, Ir, Pd, Pt or Au with oxygen or a halogen, the gap in r²SCAN was typically 30 to 50% narrower than HSE06's, which may itself be too wide."], "caution": "Some of these results are doubtful; see the notes after them.", "structure": {"cell": {"a": 14.154, "b": 5.191, "c": 5.206, "beta": 111.45}, "sites": [["Tl", "4e", 0, 0.2325, 0.25], ["Rh", "4c", 0.25, 0.25, 0], ["F", "8f", 0.1062, 0.3468, 0.8919], ["F", "8f", 0.2095, 0.0772, 0.6339]], "relaxed_in": "r²SCAN", "starting_structure": "a calculated one from the Open Quantum Materials Database"}, "values": {"electron_mass_mₑ": 3.2, "electron_masses_by_direction_mₑ": {"at 10° from c": 2.3, "along b": 2.4, "at 10° from the normal to the bc plane": 11}, "electron_density_of_states_mass_mₑ": 3.7, "effective_density_of_conduction_states_at_300_K_per_cm3": 1.8e+20, "conduction_bottom_at": "Γ", "distance_to_the_next_conduction_band_eV": 0.73, "hole_mass_mₑ": 2.8, "hole_masses_by_direction_mₑ": {"at 10° from a": 2.2, "along b": 3.1, "at 10° from the normal to the ab plane": 3.4}, "hole_density_of_states_mass_mₑ": 6.2, "effective_density_of_valence_states_at_300_K_per_cm3": 3.9e+20, "valence_top_at": "zone-boundary point k = (0.5, 0.5, −0.5)", "distance_to_the_next_valence_band_eV": 0.02}, "ground_state": {"method": "r²SCAN", "program": "dft", "energy_above_hull_meV_per_atom": 0, "magnetic_order": "none"}, "notes_on_the_results": {"notes": ["The gap of these bands, 1.16 eV, is well under HSE06's with spin–orbit coupling, 2.62, but HSE06 can overstate the gaps of such compounds, so either may be the nearer."], "on_the_method": {"known_error": "We have no test on bands as narrow as its electrons', whose masses depend strongly on the functional, and whose real carriers often hop as small polarons."}}, "run_times": {"this_property": ["r²SCAN single point with band energies (12 atoms, 60 k-points, bands at 86 k-points): 21 s on 4 vCPUs (Intel Xeon).", "r²SCAN single point with band energies, 4 runs (12 atoms, 60 k-points): from 8 s to 41 s (both of those: bands at 320 k-points) on 16 vCPUs, summing to 74 s.", "BoltzTraP2, band interpolation and Boltzmann transport (12 atoms, 6 bands, 619 irreducible k-points): 6 s on 4 vCPUs (AMD EPYC).", "Together these used 22 vCPU-minutes."]}}